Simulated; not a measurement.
{"formula": "Na3Y2ScTe6", "space_group": "C2/m", "property": "Bader charges", "method": {"name": "r²SCAN+rVV10, with Bader's analysis of the density", "program": "our DFT code", "known_error": "In our tests on over 100 crystals, our DFT code's and VASP's mean charges of an element differed by 0.01 e in the median, and by about 0.3 e at most, in perchlorates, where our DFT code's match a calculation with all the electrons."}, "notes": ["A Bader charge is not an oxidation state: in a salt it's usually smaller, and in an alloy it also counts how the atoms share the space.", "Our own script averages the atoms' charges, and gives any maximum of the density on a bond between two like atoms of a non-metal or metalloid to those atoms.", "The values leave out spin–orbit coupling.", "The remaining notes are on the crystal's structure and ground state.", "The gap in r²SCAN+rVV10 is typically 20 to 30% too narrow, by our tests.", "With spin–orbit coupling a gap in r²SCAN+rVV10 is usually too narrow, so it needn't be nearer the real one than the gap without."], "structure": {"cell": {"a": 7.511, "b": 13.015, "c": 7.834, "beta": 108.65}, "sites": [["Na", "2a", 0, 0, 0], ["Na", "4g", 0, 0.3297, 0], ["Y", "4h", 0, 0.1661, 0.5], ["Sc", "2d", 0, 0.5, 0.5], ["Te", "4i", 0.2555, 0, 0.7316], ["Te", "8j", 0.238, 0.3388, 0.7313]], "relaxed_in": "r²SCAN+rVV10", "starting_structure": "a calculated one from the Alexandria database"}, "values": {"mean_charges_e": {"Na": 0.85, "Y": 1.87, "Sc": 1.73, "Te": -1.34}, "mean_basin_volumes_Å3": {"Na": 10.0, "Y": 16.3, "Sc": 12.1, "Te": 48.0}}, "ground_state": {"method": "r²SCAN+rVV10", "program": "our DFT code", "energy_above_hull_meV_per_atom": 5, "magnetic_order": "none"}, "run_times": {"this_property": ["Our DFT code, r²SCAN+rVV10 single point with Bader charges (12 atoms, 108 k-points): 22 s on 16 vCPUs (Intel Xeon)."]}}